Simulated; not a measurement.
{"formula": "PtOF2", "space_group": "Pca2_1", "property": "surface energy and band edges", "of": {"face": "(0 1 0)", "termination": "F, with F at 0.86 Å and Pt at 1.64 Å beneath it as cut"}, "method": {"name": "r²SCAN+rVV10 on a slab, with HSE06 for the band edges that are marked so", "program": "dft", "known_error": "In our tests on ten faces, ionisation energies were on average 0.4 eV off in HSE06 and 0.8 in r²SCAN, and up to 1.1 and 1.7 too low (MgO), and seven faces' affinities 0.3 and 0.4 eV off on average, and up to 0.9 and 1.2; the surface energy is untested."}, "notes": ["Layers, chains or molecules can stay where the learned potential left them, with forces under the limit, so the outer atoms' moves are unsure.", "The cut breaks no bond between nearest neighbours.", "The slab is bare and stoichiometric. A learned potential (PET-OMat) chose its cut and starting positions, from which r²SCAN+rVV10 relaxed it, with its middle held. A reconstruction may have been missed.", "The remaining notes are on the crystal's structure and ground state.", "With spin–orbit coupling a gap in r²SCAN+rVV10 is usually too narrow, so it needn't be nearer the real one than the gap without."], "caution": "The crystal's structure or ground state is in some doubt; see the notes after the results.", "structure": {"cell": {"a": 4.895, "b": 7.478, "c": 4.938}, "sites": [["Pt", "4a", 0.007, 0.1625, 0], ["O", "4a", 0.1461, 0.0721, 0.3508], ["F", "4a", 0.1541, 0.3816, 0.1218], ["F", "4a", 0.1644, 0.7339, 0.1675]], "relaxed_in": "r²SCAN+rVV10", "starting_structure": "a calculated one from the Open Quantum Materials Database", "slab": {"atoms": 48, "thickness_A": 22.4, "surface_cell": {"a": 4.9, "b": 4.94, "gamma": 90.0}}}, "values": {"surface_energy_J_per_m2": 0.17, "cleavage_energy_meV_per_A2": 21.5, "ionisation_energy_eV": 9.29, "electron_affinity_eV": 8.27, "ionisation_energy_hse06_eV": 10.46, "electron_affinity_hse06_eV": 8.04, "gap_at_face_eV": 1.02, "tensile_surface_stress_averaged_over_directions_N_per_m": 0.1, "outer_atoms_move_out_from_slab_middle_A": {"F": 0.0}}, "ground_state": {"method": "r²SCAN+rVV10", "program": "dft", "energy_above_hull_meV_per_atom": 40, "magnetic_order": "none"}, "notes_on_the_results": {"notes": ["The values leave out spin–orbit coupling, which takes the crystal's gap from 1.02 to 0.84 eV, and can move both band edges.", "The remaining notes are on the crystal's structure and ground state.", "In our tests on compounds of Rh, Ir, Pd, Pt or Au with oxygen or a halogen, so narrow a gap in r²SCAN+rVV10 was typically 45 to 65% narrower than HSE06's, which may itself be too wide."]}, "run_times": {"this_property": ["The learned potential PET-OMat, first guess at the structure, which DFT may not use (16 atoms): 9 s on 4 vCPUs (AMD EPYC).", "The learned potential PET-OMat, screening and relaxations of candidate slabs (at most 128 atoms, 13 faces): 6.3 min on 16 vCPUs (Intel Xeon).", "r²SCAN+rVV10 relaxation in a fixed cell, 2 runs (16 k-points, cell with vacuum, 4 steps): 28 s (32 atoms) and 43 s (48 atoms) on 16 vCPUs (Intel Xeon).", "r²SCAN+rVV10 single point, 2 runs (25 k-points, cell with vacuum): 20 s (32 atoms) and 30 s (48 atoms) on 16 vCPUs (Intel Xeon).", "r²SCAN+rVV10 single point, 2 runs: 16 s (16 atoms, 100 k-points) and 22 s (32 atoms, 9 k-points, cell with vacuum) on 4 vCPUs.", "r²SCAN+rVV10 single point with band energies (48 atoms, 25 k-points, bands at 28 k-points, cell with vacuum): 92 s on 16 vCPUs (Intel Xeon).", "r²SCAN+rVV10 single point with band energies, 2 runs (16 atoms, bands at 1 k-point): 25 s (54 k-points) and 37 s (96 k-points) on 4 vCPUs (Intel Xeon).", "HSE06 single point, 2 runs: 25 s (16 atoms, 96 k-points) and 73 s (32 atoms, 9 k-points, cell with vacuum) on 16 vCPUs.", "Together these used 3.2 vCPU-hours."]}}